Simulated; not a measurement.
{"formula": "SrZnSn", "space_group": "P6_3/mmc", "property": "phonon-limited electrical resistivity", "method": {"name": "An attempt at harmonic phonons and their coupling to the electrons by linear response in r²SCAN, without spin–orbit coupling, and then at the Boltzmann equation, whose result our own script scales to the converged plasma energy", "program": "dft"}, "notes": ["The DFT code relaxed the crystal again in r²SCAN, where its volume is the same. Linear response gave its harmonic phonons and their coupling to the electrons, on a mesh that stands for a supercell 14 Å wide. The electrons' smearing of 0.4 eV, with which the phonons were calculated, can hide a weak charge-density wave. For the sums over the Fermi surface, the phonons and their coupling were interpolated onto a much denser mesh."], "caution": "Some of these results are doubtful; see the notes after them.", "structure": {"cell": {"a": 4.605, "c": 9.216}, "sites": [["Sr", "2a", 0, 0, 0], ["Zn", "2c", "1/3", "2/3", 0.25], ["Sn", "2d", "1/3", "2/3", 0.75]], "relaxed_in": "r²SCAN", "starting_structure": "a calculated one from the Materials Project"}, "values": {"resistivity_300K_microohm_cm": null}, "ground_state": {"method": "r²SCAN", "program": "dft", "energy_above_hull_meV_per_atom": 0, "magnetic_order": "none"}, "notes_on_the_results": {"notes": ["No value is given. It is a semimetal or a poor metal, with a plasma energy of 1.2 eV in r²SCAN, whose few carriers depend too much on the functional and the mesh.", "The run's numbers follow all the same. They may be far off.", "By the Boltzmann equation, phonons give a perfect crystal 95.2 μΩ cm at 300 K, as the inverse of its mean conductivity. It is 71.6 in the plane of a and b, and 279 along c.", "Carriers, in r²SCAN: a plasma energy of 1.17 eV, 0.17 states per eV per atom at the Fermi level, and a root mean square speed of 0.30 × 10⁶ m/s. The plasma energy is a root mean square over directions. It is 1.32 in the plane of a and b, and 0.782 along c.", "Scattering: λ = 0.14, and λ_tr = 0.21 with each collision counted by how much it turns the current. Half of λ_tr comes from phonons under 10.8 meV. The lifetime, by Drude's formula, is 37.7 fs.", "In μΩ cm, the resistivity is 1207 λ_tr over the square of the plasma energy in eV, times 0.98 for how fully 300 K excites the phonons, and times 0.51 for the rest: the current favours the states that scatter least, and the bands change within kT of the Fermi level. With only the temperature and the phonons' excitation changed, as in Ziman's formula, it rises by 0.345% per K at 300 K, and falls to 20 μΩ cm at 77 K, where that formula errs high. Half of the resistivity at 77 K comes from phonons under 10.1 meV.", "The mean free path, weighted by the current, is 40.9 nm. A square wire 8 nm wide along the best of three directions at right angles would have 250 μΩ cm, if its walls scatter every electron diffusely. Wires in other directions may differ: in our two tests on cubic metals, they gave up to 7% more in NiAl, and about twice as much in ReO₃.", "By Drude's formula, the resistivity is scaled from the plasma energy on the Fermi surface's mesh to the converged one. The mean free path isn't scaled, and its change with the mesh isn't given. With an eighth of the points on the mesh for the Fermi surface, the resistivity comes out 11% higher, and changes by up to 14% along single directions, and the wire's differs by 6%. That is usually mostly the coarser mesh's own error, and no error bar. The density of states on the mesh for the Fermi surface is 5% above the converged one, so λ is probably about as much too high. The figure that is given for the states at the Fermi level is the converged one, and not the mesh's. The phonons' own mesh wasn't refined. At q = (0.5, 0, 0) and q = (0.5, 0, 0.5) in the reciprocal axes of the cell that is given, where a distortion would double the primitive cell, the phonons are merely interpolated, so an instability there could be missed.", "The remaining notes are on the crystal's structure and ground state.", "Learned potentials relaxed some other structures of this formula and put them higher, and DFT didn't calculate them, so one may still be lower."], "on_the_method": {"known_error": "In our tests it gave 0.35 to 1.6 times the measured resistivities of 37 compounds, and typically 0.85 times. Those runs had passed the checks that this one failed."}}, "run_times": {"this_property": ["r²SCAN single point, 2 runs (6 atoms): 7 s (75 k-points) and 14 s (726 k-points) on 4 vCPUs (AMD EPYC).", "r²SCAN relaxation (6 atoms, 256 k-points, 2 steps): 14 s on 4 vCPUs (AMD EPYC).", "r²SCAN DFPT electron–phonon coupling with its ground state, Boltzmann resistivity and Eliashberg equations (6 atoms, 144 k-points, 18-point q-mesh, 3,888-point fine k- and q-mesh): 34 min on 16 vCPUs (AMD EPYC).", "Together these used 9.2 vCPU-hours."]}}